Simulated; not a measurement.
{"formula": "Sr2CaPtO6", "space_group": "P2_1/c", "property": "shifts of the vibrations at Γ with pressure", "method": {"name": "harmonic modes at Γ, from force constants by displacements in r²SCAN, in cells with 2% less and more volume, with the shape and atoms relaxed, in the same magnetic order", "program": "The DFT code, with our own scripts for the modes and their slopes", "known_error": "In our only test on a metal, Sb, the slope was nearly twice the measured one, while in 14 insulators without moments, half of 62 measured slopes, all under 10 cm⁻¹ per GPa, were met within 0.4."}, "notes": ["A Grüneisen parameter is −d ln ν/d ln V, and a slope is that times the frequency over the bulk modulus, both at zero pressure and 0 K.", "In our tests, two codes' Grüneisen parameters differed by up to 0.15 for lines above 170 cm⁻¹, and mostly by up to 0.4 for those from 90 to 150, and none under 90 was compared. For a line near 90 cm⁻¹ that pressure softens fast, they were −5.9 and −4.4.", "In our tests on 20 non-magnetic metals in r²SCAN, 1.5 times the k-points along each axis changed the highest line's Grüneisen parameter by 3% or less in 18, and by 10 and 14% in the other two.", "The cell's angles change too, so the axes' changes needn't add up to the volume's.", "The k-points can move a metal's low modes far: in our tests a denser mesh raised one by half in one metal, and made a large imaginary one real in another.", "The values leave out spin–orbit coupling.", "The remaining notes are on the crystal's structure and ground state.", "Without a U, r²SCAN can turn an insulating oxide or halide with moments into a metal.", "The magnetic orders were compared without spin–orbit coupling, which is strong on Pt, and can change which is lowest.", "r²SCAN can give a metal moments that are too large, or that the real one lacks, and can choose the wrong order."], "caution": "Some of these results are doubtful; see the notes after them.", "structure": {"cell": {"a": 5.76, "b": 5.857, "c": 9.974, "beta": 124.85}, "sites": [["Sr", "4e", 0.2597, 0.0439, 0.75], ["Ca", "2a", 0, 0, 0], ["Pt", "2d", 0.5, 0, 0.5], ["O", "4e", 0.1921, 0.0215, 0.2696], ["O", "4e", 0.2682, 0.6917, 0.0391], ["O", "4e", 0.3558, 0.229, 0.0436]], "relaxed_in": "r²SCAN", "starting_structure": "a calculated one from the Alexandria database"}, "values": {"highest_mode_slope_cm-1_per_GPa": 6.9, "highest_mode_gruneisen_parameter": 1.19, "least_gruneisen_parameter_of_modes_from_50_cm-1": 0.47, "modes": [{"frequency_cm-1": 78, "symmetry": "Au", "allowed_in": "infrared", "gruneisen_parameter": 1.3, "slope_cm-1_per_GPa": 0.8, "kinetic_energy_and_motion": "Sr 48%, Pt 34%, O 15%"}, {"frequency_cm-1": 96, "symmetry": "Ag", "allowed_in": "Raman", "gruneisen_parameter": 1.2, "slope_cm-1_per_GPa": 0.9, "kinetic_energy_and_motion": "Sr 85%"}, {"frequency_cm-1": 97, "symmetry": "Bu", "allowed_in": "infrared", "gruneisen_parameter": 0.8, "slope_cm-1_per_GPa": 0.6, "kinetic_energy_and_motion": "Pt 65%, O 23%; shifts PtO₆ groups"}, {"frequency_cm-1": 101, "symmetry": "Bg", "allowed_in": "Raman", "gruneisen_parameter": 1.6, "slope_cm-1_per_GPa": 1.3, "kinetic_energy_and_motion": "Sr 90%"}, {"frequency_cm-1": 106, "symmetry": "Au", "allowed_in": "infrared", "gruneisen_parameter": 1.4, "slope_cm-1_per_GPa": 1.2, "kinetic_energy_and_motion": "Sr 72%, Pt 20%"}, {"frequency_cm-1": 108, "symmetry": "Ag", "allowed_in": "Raman", "gruneisen_parameter": 2.4, "slope_cm-1_per_GPa": 2.1, "kinetic_energy_and_motion": "Sr 54%, O 46%"}, {"frequency_cm-1": 112, "symmetry": "Bg", "allowed_in": "Raman", "gruneisen_parameter": 2.0, "slope_cm-1_per_GPa": 1.8, "kinetic_energy_and_motion": "Sr 90%"}, {"frequency_cm-1": 113, "symmetry": "Bu", "allowed_in": "infrared", "gruneisen_parameter": 1.9, "slope_cm-1_per_GPa": 1.8, "kinetic_energy_and_motion": "Sr 85%"}, {"frequency_cm-1": 116, "symmetry": "Au", "allowed_in": "infrared", "gruneisen_parameter": 1.1, "slope_cm-1_per_GPa": 1.1, "kinetic_energy_and_motion": "Pt 52%, Sr 26%; shifts PtO₆ groups"}, {"frequency_cm-1": 123, "symmetry": "Au", "allowed_in": "infrared", "gruneisen_parameter": 1.3, "slope_cm-1_per_GPa": 1.3, "kinetic_energy_and_motion": "Sr 42%, Pt 37%"}, {"frequency_cm-1": 124, "symmetry": "Ag", "allowed_in": "Raman", "gruneisen_parameter": 2.4, "slope_cm-1_per_GPa": 2.4, "kinetic_energy_and_motion": "Sr 93%"}, {"frequency_cm-1": 131, "symmetry": "Bu", "allowed_in": "infrared", "gruneisen_parameter": 2.5, "slope_cm-1_per_GPa": 2.7, "kinetic_energy_and_motion": "Sr 59%, Pt 28%"}, {"frequency_cm-1": 139, "symmetry": "Bg", "allowed_in": "Raman", "gruneisen_parameter": 1.7, "slope_cm-1_per_GPa": 1.9, "kinetic_energy_and_motion": "Sr 77%, O 23%"}, {"frequency_cm-1": 143, "symmetry": "Bu", "allowed_in": "infrared", "gruneisen_parameter": 2.2, "slope_cm-1_per_GPa": 2.5, "kinetic_energy_and_motion": "Sr 64%, Pt 23%"}, {"frequency_cm-1": 146, "symmetry": "Au", "allowed_in": "infrared", "gruneisen_parameter": 2.0, "slope_cm-1_per_GPa": 2.3, "kinetic_energy_and_motion": "Sr 63%, Pt 26%"}, {"frequency_cm-1": 147, "symmetry": "Bg", "allowed_in": "Raman", "gruneisen_parameter": 1.8, "slope_cm-1_per_GPa": 2.1, "kinetic_energy_and_motion": "O 75%, Sr 25%; turns PtO₆ groups"}, {"frequency_cm-1": 159, "symmetry": "Bg", "allowed_in": "Raman", "gruneisen_parameter": 0.8, "slope_cm-1_per_GPa": 1.1, "kinetic_energy_and_motion": "O 95%; turns PtO₆ groups"}, {"frequency_cm-1": 165, "symmetry": "Ag", "allowed_in": "Raman", "gruneisen_parameter": 1.6, "slope_cm-1_per_GPa": 2.2, "kinetic_energy_and_motion": "Sr 52%, O 48%"}, {"frequency_cm-1": 191, "symmetry": "Ag", "allowed_in": "Raman", "gruneisen_parameter": 1.04, "slope_cm-1_per_GPa": 1.6, "kinetic_energy_and_motion": "O 92%; turns PtO₆ groups"}, {"frequency_cm-1": 233, "symmetry": "Bg", "allowed_in": "Raman", "gruneisen_parameter": 2.12, "slope_cm-1_per_GPa": 4.0, "kinetic_energy_and_motion": "O 90%; turns PtO₆ groups"}, {"frequency_cm-1": 233, "symmetry": "Ag", "allowed_in": "Raman", "gruneisen_parameter": 1.95, "slope_cm-1_per_GPa": 3.7, "kinetic_energy_and_motion": "O 93%; turns PtO₆ groups"}, {"frequency_cm-1": 237, "symmetry": "Au", "allowed_in": "infrared", "gruneisen_parameter": 1.7, "slope_cm-1_per_GPa": 3.3, "kinetic_energy_and_motion": "Ca 72%, O 23%"}, {"frequency_cm-1": 251, "symmetry": "Bu", "allowed_in": "infrared", "gruneisen_parameter": 1.94, "slope_cm-1_per_GPa": 4.0, "kinetic_energy_and_motion": "Ca 69%, O 20%"}, {"frequency_cm-1": 262, "symmetry": "Bu", "allowed_in": "infrared", "gruneisen_parameter": 1.46, "slope_cm-1_per_GPa": 3.1, "kinetic_energy_and_motion": "Ca 75%, O 20%"}, {"frequency_cm-1": 265, "symmetry": "Au", "allowed_in": "infrared", "gruneisen_parameter": 1.43, "slope_cm-1_per_GPa": 3.1, "kinetic_energy_and_motion": "Ca 59%, O 35%"}, {"frequency_cm-1": 269, "symmetry": "Au", "allowed_in": "infrared", "gruneisen_parameter": 1.54, "slope_cm-1_per_GPa": 3.4, "kinetic_energy_and_motion": "Ca 67%, O 24%"}, {"frequency_cm-1": 273, "symmetry": "Bu", "allowed_in": "infrared", "gruneisen_parameter": 1.25, "slope_cm-1_per_GPa": 2.8, "kinetic_energy_and_motion": "Ca 71%, O 23%"}, {"frequency_cm-1": 282, "symmetry": "Au", "allowed_in": "infrared", "gruneisen_parameter": 1.17, "slope_cm-1_per_GPa": 2.7, "kinetic_energy_and_motion": "O 66%, Ca 27%; bends PtO₆ groups"}, {"frequency_cm-1": 293, "symmetry": "Au", "allowed_in": "infrared", "gruneisen_parameter": 0.71, "slope_cm-1_per_GPa": 1.7, "kinetic_energy_and_motion": "O 92%; bends PtO₆ groups"}, {"frequency_cm-1": 295, "symmetry": "Bu", "allowed_in": "infrared", "gruneisen_parameter": 0.77, "slope_cm-1_per_GPa": 1.9, "kinetic_energy_and_motion": "O 86%; bends PtO₆ groups"}, {"frequency_cm-1": 307, "symmetry": "Bu", "allowed_in": "infrared", "gruneisen_parameter": 0.61, "slope_cm-1_per_GPa": 1.5, "kinetic_energy_and_motion": "O 85%; bends PtO₆ groups"}, {"frequency_cm-1": 327, "symmetry": "Au", "allowed_in": "infrared", "gruneisen_parameter": 1.66, "slope_cm-1_per_GPa": 4.4, "kinetic_energy_and_motion": "O 85%; bends PtO₆ groups"}, {"frequency_cm-1": 327, "symmetry": "Ag", "allowed_in": "Raman", "gruneisen_parameter": 0.47, "slope_cm-1_per_GPa": 1.3, "kinetic_energy_and_motion": "O 99%; bends PtO₆ groups"}, {"frequency_cm-1": 339, "symmetry": "Bu", "allowed_in": "infrared", "gruneisen_parameter": 1.61, "slope_cm-1_per_GPa": 4.4, "kinetic_energy_and_motion": "O 72%, Ca 20%; bends PtO₆ groups"}, {"frequency_cm-1": 343, "symmetry": "Bg", "allowed_in": "Raman", "gruneisen_parameter": 0.87, "slope_cm-1_per_GPa": 2.4, "kinetic_energy_and_motion": "O 99%; bends PtO₆ groups"}, {"frequency_cm-1": 352, "symmetry": "Au", "allowed_in": "infrared", "gruneisen_parameter": 0.58, "slope_cm-1_per_GPa": 1.7, "kinetic_energy_and_motion": "O 71%, Pt 23%; bends PtO₆ groups"}, {"frequency_cm-1": 360, "symmetry": "Bu", "allowed_in": "infrared", "gruneisen_parameter": 0.86, "slope_cm-1_per_GPa": 2.5, "kinetic_energy_and_motion": "O 77%, Pt 16%; bends PtO₆ groups"}, {"frequency_cm-1": 373, "symmetry": "Bu", "allowed_in": "infrared", "gruneisen_parameter": 1.03, "slope_cm-1_per_GPa": 3.1, "kinetic_energy_and_motion": "O 76%, Pt 17%; bends PtO₆ groups"}, {"frequency_cm-1": 374, "symmetry": "Bg", "allowed_in": "Raman", "gruneisen_parameter": 0.61, "slope_cm-1_per_GPa": 1.9, "kinetic_energy_and_motion": "O 99%; bends PtO₆ groups"}, {"frequency_cm-1": 378, "symmetry": "Ag", "allowed_in": "Raman", "gruneisen_parameter": 0.87, "slope_cm-1_per_GPa": 2.7, "kinetic_energy_and_motion": "O 100%; bends PtO₆ groups"}, {"frequency_cm-1": 381, "symmetry": "Ag", "allowed_in": "Raman", "gruneisen_parameter": 0.88, "slope_cm-1_per_GPa": 2.7, "kinetic_energy_and_motion": "O 100%; bends PtO₆ groups"}, {"frequency_cm-1": 385, "symmetry": "Bu", "allowed_in": "infrared", "gruneisen_parameter": 0.67, "slope_cm-1_per_GPa": 2.1, "kinetic_energy_and_motion": "O 82%; bends PtO₆ groups"}, {"frequency_cm-1": 388, "symmetry": "Au", "allowed_in": "infrared", "gruneisen_parameter": 0.95, "slope_cm-1_per_GPa": 3.0, "kinetic_energy_and_motion": "O 78%; bends PtO₆ groups"}, {"frequency_cm-1": 406, "symmetry": "Bg", "allowed_in": "Raman", "gruneisen_parameter": 0.87, "slope_cm-1_per_GPa": 2.9, "kinetic_energy_and_motion": "O 100%; bends PtO₆ groups"}, {"frequency_cm-1": 421, "symmetry": "Au", "allowed_in": "infrared", "gruneisen_parameter": 1.06, "slope_cm-1_per_GPa": 3.6, "kinetic_energy_and_motion": "O 81%; bends PtO₆ groups"}, {"frequency_cm-1": 479, "symmetry": "Ag", "allowed_in": "Raman", "gruneisen_parameter": 2.25, "slope_cm-1_per_GPa": 8.8, "kinetic_energy_and_motion": "O 100%; stretches Pt–O antisymmetrically"}, {"frequency_cm-1": 536, "symmetry": "Ag", "allowed_in": "Raman", "gruneisen_parameter": 2.04, "slope_cm-1_per_GPa": 8.9, "kinetic_energy_and_motion": "O 100%; stretches Pt–O antisymmetrically"}, {"frequency_cm-1": 544, "symmetry": "Bg", "allowed_in": "Raman", "gruneisen_parameter": 1.88, "slope_cm-1_per_GPa": 8.3, "kinetic_energy_and_motion": "O 100%; stretches Pt–O antisymmetrically"}, {"frequency_cm-1": 581, "symmetry": "Bg", "allowed_in": "Raman", "gruneisen_parameter": 1.63, "slope_cm-1_per_GPa": 7.7, "kinetic_energy_and_motion": "O 100%; stretches Pt–O"}, {"frequency_cm-1": 595, "symmetry": "Bu", "allowed_in": "infrared", "gruneisen_parameter": 1.56, "slope_cm-1_per_GPa": 7.6, "kinetic_energy_and_motion": "O 91%; stretches Pt–O antisymmetrically"}, {"frequency_cm-1": 596, "symmetry": "Au", "allowed_in": "infrared", "gruneisen_parameter": 1.54, "slope_cm-1_per_GPa": 7.5, "kinetic_energy_and_motion": "O 91%; stretches Pt–O antisymmetrically"}, {"frequency_cm-1": 609, "symmetry": "Bu", "allowed_in": "infrared", "gruneisen_parameter": 1.5, "slope_cm-1_per_GPa": 7.4, "kinetic_energy_and_motion": "O 91%; stretches Pt–O antisymmetrically"}, {"frequency_cm-1": 610, "symmetry": "Au", "allowed_in": "infrared", "gruneisen_parameter": 1.42, "slope_cm-1_per_GPa": 7.0, "kinetic_energy_and_motion": "O 91%; stretches Pt–O antisymmetrically"}, {"frequency_cm-1": 611, "symmetry": "Bu", "allowed_in": "infrared", "gruneisen_parameter": 1.46, "slope_cm-1_per_GPa": 7.2, "kinetic_energy_and_motion": "O 91%; stretches Pt–O antisymmetrically"}, {"frequency_cm-1": 626, "symmetry": "Au", "allowed_in": "infrared", "gruneisen_parameter": 1.41, "slope_cm-1_per_GPa": 7.2, "kinetic_energy_and_motion": "O 90%; stretches Pt–O antisymmetrically"}, {"frequency_cm-1": 657, "symmetry": "Bg", "allowed_in": "Raman", "gruneisen_parameter": 1.33, "slope_cm-1_per_GPa": 7.1, "kinetic_energy_and_motion": "O 100%; stretches Pt–O"}, {"frequency_cm-1": 708, "symmetry": "Ag", "allowed_in": "Raman", "gruneisen_parameter": 1.19, "slope_cm-1_per_GPa": 6.9, "kinetic_energy_and_motion": "O 100%; stretches Pt–O symmetrically"}], "bulk_modulus_GPa": 123, "percent_change_of_axes_for_1_percent_of_volume": {"a": 0.3, "b": 0.38, "c": 0.3}}, "ground_state": {"method": "r²SCAN", "program": "dft", "energy_above_hull_meV_per_atom": 26, "magnetic_order": "ferromagnetic"}, "notes_on_the_results": {"notes": ["If it's really a metal, free electrons largely hide the infrared lines.", "A separate calculation of its harmonic spectrum, by frozen waves, found no imaginary mode at its own wavevectors.", "The remaining notes are on the crystal's structure and ground state.", "Spin–orbit coupling takes the ground state's density of states at the Fermi level from 0.38 to 0.26 per eV per atom.", "By the formula's charges, its Pt has four 5d electrons, and in an octahedron spin–orbit coupling usually leaves such an ion with no moment (J = 0). So the real crystal may well have no moments on Pt, and no order of them. In our tests K₂OsBr₆ and Ba₂YIrO₆ kept their moments even with the coupling, though both are really non-magnetic (Warzanowski et al., doi:10.1103/PhysRevB.108.125120, 2023; and Hammerath et al., arXiv:1707.06027, 2017)."]}, "run_times": {"this_property": ["r²SCAN relaxation in a fixed cell, 7 runs (20 atoms, 336 k-points, spin-polarised): from 52 s to 1.8 min (both of those: 2 steps) on 16 vCPUs, summing to 9.6 min.", "r²SCAN finite-difference Γ-point phonons with their ground state, 3 runs (20 atoms, 336 k-points, spin-polarised): 82 min to 2.0 h each on 16 vCPUs (Intel Xeon), summing to 5.3 h.", "Together these used 87 vCPU-hours."]}}